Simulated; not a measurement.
{"subject": "Diffusion of one Ir adatom at a B step (with a triangular microfacet) of Ru(0001)", "series": ["Adatoms at a B step (with a triangular microfacet) of Ru(0001), in which the adatom changes", "Ir adatoms at a B step (with a triangular microfacet) of metals' close-packed faces, in which the substrate's metal changes"], "substrate": "The cell has Ru₁₀₈ and one adatom, in 8.07 × 19.12 Å at 90°, and is 24.6 Å high. It was cut from the hcp crystal (a = 2.691 Å in PBEsol, and r²SCAN+rVV10's c/a of 1.577), with close-packed rows along x, and its lowest 54 atoms are held. The slab is the vicinal (1 0 -1 8) face, whose straight steps have no kinks and lie only four or five rows apart. The clean slab was relaxed in each semilocal method, also from one random shake, which found nothing lower by over 0.02 eV. No other reconstruction was tried, whatever the real face does.", "method": {"PBEsol": "Plane-wave PAW in the DFT code, with a cutoff of 420 eV (the middle of a smooth one), 4 × 2 k-points shifted off Γ, Gaussian smearing of 0.15 eV extrapolated to zero, and a dipole correction. Sites and saddles were run without spin, unless a test of each found a lower magnetic state. Each site and saddle is converged to 0.03 eV/Å on DFT's own forces, and each saddle's DFT curvature along its path is negative or nearly zero, unless a doubt says otherwise. Forces had an SCF tolerance of 1e-6 eV an atom, which is looser than the default. Each energy had the default, and the program's search for lower electronic states. In a magnetic slab that search keeps the order of the slab's moments.", "r²SCAN+rVV10": "Converged in the same way at its own lattice constant (+0.2%), with a cutoff of 570 eV. Its points began at PBEsol's, and it had no search of its own for other sites or paths.", "RPBE": "Converged in the same way at its own lattice constant (+1.6%), with a cutoff of 420 eV. PBEsol's points didn't give its barriers, so it had a search of its own, from those paths.", "search": "The learned potential PET-MAD-S v1.6.0 and then PET-OMAD-S v1.0.0, corrected to this case's 37 PBEsol points, proposed the structures. From 17 unlike places it found 9 sites and traced 6 paths between sites, and 3 exchanges with one surface atom, of which DFT followed the lowest if it came within about 0.6 eV of the hops. Every energy here is DFT's, but which sites a saddle joins, and the stability of each point in other directions, rest on that corrected potential.", "left_out": "The energies have no zero-point or thermal part, and no spin–orbit coupling. The cell is neutral, and the surface has no defects but those named."}, "known_errors": ["Against 5 measured barriers along steps, r²SCAN+rVV10's median error is 35% (0.27 eV), and against 10 measured Ehrlich–Schwoebel barriers it is 0.15 eV (120% of their mean size), with 0.68 eV the worst. PBEsol's are 39% and 136%, and RPBE's 30% and 98%. Always guessing the median measured value would err by 18% and 0.05 eV (44%), so both miss our marks. It was noticed afterwards that one measured descent probably counts from a trap at the step's brink. Counted so, r²SCAN+rVV10's median error falls to 0.10 eV (85%), which still misses. Real steps have kinks, at which descent can be easier. On flat faces, mostly of metals, r²SCAN+rVV10's barriers have a median error of 26% against 87 measurements, which misses our mark of 20%.", "Against 26 measured adsorption energies of metal atoms, nearly all on metals, r²SCAN+rVV10's median error is 26% (0.53 eV; always guessing the measured median gives 15%), and it binds too strongly in 21. That misses our mark of 10%.", "A harder search from other starts, begun on another potential, was made for 7 random cases of this sort (1 slower one had not ended, and may do worse). It changed none of 27 barriers by over 0.03 eV, and 1 more had a value in only one of the searches. Rearranged structures are only met by chance, and it met one over 0.1 eV below the usual search's lowest in none of those cases.", "In 4 random cases at steps, one more layer with a finer k-mesh and more vacuum changed barriers by a mean of 0.02 eV (4% of their mean size) and at most 0.05 eV, and adsorption energies by a mean of 0.01 eV (1% or less of their mean size) and at most 0.01 eV. It changed one case's Ehrlich–Schwoebel barriers by more, from +0.09 to -0.06 eV by a hop, and from -0.07 to -0.16 by exchange. Wider terraces weren't tried. "], "meanings": "An adsorption energy is from the clean slab and the free atom, and is negative where the atom binds. The terrace's hop runs along the step, between the first and second rows behind the edge's own. A barrier for descending counts from the lowest site at the brink, or from the terrace's if the brink has none. An Ehrlich–Schwoebel barrier is the descent's saddle less that of the terrace's hop. In an exchange the adatom takes the place of an atom of the edge, and pushes it out to the step's foot. Exchange on the terrace and along the foot isn't covered, though on some (100) faces it is the terrace's easier move.", "doubts": ["Some of these results are doubtful; see the notes after them."], "energies_eV": {"barrier for hopping on the terrace": {"PBEsol": 0.622, "r²SCAN+rVV10": 0.604, "RPBE": 0.576}, "barrier for hopping along the step's foot": {"PBEsol": 0.838, "r²SCAN+rVV10": 0.818, "RPBE": 0.729}, "barrier for descending by a hop": {"PBEsol": 0.475, "r²SCAN+rVV10": 0.468, "RPBE": 0.375}, "Ehrlich–Schwoebel barrier, by a hop": {"PBEsol": 0.068, "r²SCAN+rVV10": 0.068, "RPBE": 0.007}, "barrier for descending by exchange": {"PBEsol": 0.586, "r²SCAN+rVV10": 0.462, "RPBE": 0.555}, "Ehrlich–Schwoebel barrier, by exchange": {"PBEsol": 0.179, "r²SCAN+rVV10": 0.062, "RPBE": 0.188}, "energy at the step's foot, from the terrace": {"PBEsol": -0.871, "r²SCAN+rVV10": -0.788, "RPBE": -0.614}, "adsorption energy at the step's foot": {"PBEsol": -7.71, "r²SCAN+rVV10": -6.878, "RPBE": -6.008}}, "agreement_between_methods": ["The barrier for hopping along the step's foot spans 0.109 eV among these 3 methods, or 14% of their mean size.", "The adsorption energy at the step's foot spans 1.702 eV among these 3 methods, or 25% of their mean size.", "Of descent by a hop and descent by exchange, descent by a hop is lower in PBEsol and RPBE, while the two lie within 0.02 eV in r²SCAN+rVV10.", "They agree on the sign of each energy that more than one of them gives."], "rates_per_second": {"about": "At 25, 100, 250 and 400 °C, for crossing one copy of that saddle from the site that its barrier counts from, by transition-state theory with no tunnelling or recrossing. Every method takes PBEsol's prefactors, which treat the adatom alone, on a held slab, as a quantum harmonic oscillator. The prefactors haven't been checked against measurements, and an error of 0.1 eV in a barrier changes a rate 49-fold at 25 °C and 5.6-fold at 400 °C.", "hopping on the terrace": {"prefactor": "2.8e12, 2.8e12, 2.7e12, 2.7e12 (from vibrations of 2.8, 2.8 and 4.9 THz at the site, and 2.9 and 4.8 THz across the saddle)", "PBEsol": "8.5e1, 1.1e4, 2.8e6, 6.0e7", "r²SCAN+rVV10": "1.7e2, 1.9e4, 4.2e6, 8.2e7", "RPBE": "5.1e2, 4.6e4, 7.8e6, 1.3e8", "fastest_over_slowest": "6, 4.2, 2.8, 2.2"}, "hopping along the step's foot": {"prefactor": "1.2e12, 1.2e12, 1.2e12, 1.2e12 (from vibrations of 1.6, 2.6 and 4.7 THz at the site, and 4.0 and 4.2 THz across the saddle)", "PBEsol": "8.0e-3, 5.7e0, 9.9e3, 6.3e5", "r²SCAN+rVV10": "1.7e-2, 1.1e1, 1.6e4, 8.8e5", "RPBE": "5.6e-1, 1.7e2, 1.1e5, 4.1e6", "fastest_over_slowest": "70, 30, 11, 6.5"}, "descending by a hop": {"prefactor": "1.8e12, 1.8e12, 1.8e12, 1.8e12 (from vibrations of 2.4, 2.6 and 4.8 THz at the site, and 3.2 and 5.2 THz across the saddle)", "PBEsol": "1.7e4, 7.0e5, 4.9e7, 5.1e8", "r²SCAN+rVV10": "2.2e4, 8.7e5, 5.7e7, 5.7e8", "RPBE": "8.4e5, 1.6e7, 4.5e8, 2.8e9", "fastest_over_slowest": "49, 22, 9.2, 5.6"}, "descending by exchange": {"prefactor": "2.8e12, 2.8e12, 2.7e12, 2.7e12 (assumed to be that for hopping on the terrace, so these rates may be tenfold off or more)", "PBEsol": "3.4e2, 3.4e4, 6.2e6, 1.1e8", "r²SCAN+rVV10": "4.3e4, 1.6e6, 9.7e7, 9.5e8", "RPBE": "1.1e3, 8.8e4, 1.2e7, 1.9e8", "fastest_over_slowest": "1.2e2, 47, 16, 8.5"}}, "sites_and_saddles_in_PBEsol": {"terrace site": {"nearest_neighbours_A": "3 Ru at 2.41", "distance_beyond_the_edge's_row_A": -3.75, "height_over_the_edge's_row_A": 1.8, "most_displaced_atom_of_the_slab": "Ru, by 0.17 Å", "adatom's_Bader_charge_e": -0.32, "adatom's_Hirshfeld_moment_muB": 0.0, "change_in_the_work_function_eV": -0.18, "atoms_around_the_adatom_A": "Ir 0.00 0.00 0.00; Ru -1.46 -0.47 -1.85; Ru 1.46 -0.47 -1.85; Ru 0.00 2.03 -1.29; Ru 2.70 1.91 -1.39; Ru -2.70 1.91 -1.39; Ru 0.00 -2.69 -2.41; Ru 0.00 0.83 -3.72"}, "saddle on the terrace": {"energy_over_the_terrace_site_eV": 0.622, "nearest_neighbours_A": "1 Ru at 2.36, 1 Ru at 2.37, 1 Ru at 2.71", "distance_beyond_the_edge's_row_A": -3.24, "height_over_the_edge's_row_A": 1.87, "most_displaced_atom_of_the_slab": "Ru, by 0.18 Å", "adatom's_Bader_charge_e": -0.33, "adatom's_Hirshfeld_moment_muB": 0.0, "change_in_the_work_function_eV": -0.17, "adatom's_rough_share_of_the_motion_along_the_path": 0.88, "atoms_around_the_adatom_A": "Ir 0.00 0.00 0.00; Ru -0.56 -0.99 -2.07; Ru 0.97 1.56 -1.49; Ru -1.78 1.41 -1.49; Ru 2.22 -0.87 -2.05; Ru -0.45 3.63 -1.09; Ru -3.17 -0.89 -2.08; Ru 0.89 0.36 -3.90; Ru 0.89 -3.15 -2.61"}, "site at the brink": {"energy_over_the_terrace_site_eV": 0.215, "nearest_neighbours_A": "3 Ru at 2.42", "distance_beyond_the_edge's_row_A": -1.4, "height_over_the_edge's_row_A": 1.81, "most_displaced_atom_of_the_slab": "Ru, by 0.14 Å", "adatom's_Bader_charge_e": -0.33, "adatom's_Hirshfeld_moment_muB": 0.0, "change_in_the_work_function_eV": -0.14, "atoms_around_the_adatom_A": "Ir 0.00 0.00 0.00; Ru 0.00 1.90 -1.50; Ru 1.44 -0.48 -1.89; Ru -1.44 -0.48 -1.89; Ru 2.71 1.79 -1.44; Ru -2.71 1.79 -1.44; Ru 0.00 -2.70 -2.43; Ru 0.00 0.79 -3.75"}, "saddle of the descent by a hop": {"energy_over_the_terrace_site_eV": 0.69, "nearest_neighbours_A": "2 Ru at 2.31", "distance_beyond_the_edge's_row_A": 1.09, "height_over_the_edge's_row_A": 1.49, "most_displaced_atom_of_the_slab": "Ru, by 0.12 Å", "adatom's_Bader_charge_e": -0.3, "adatom's_Hirshfeld_moment_muB": 0.0, "change_in_the_work_function_eV": -0.06, "adatom's_rough_share_of_the_motion_along_the_path": 0.99, "atoms_around_the_adatom_A": "Ir 0.00 0.00 0.00; Ru 1.46 -0.72 -1.65; Ru -1.46 -0.72 -1.65; Ru 0.00 0.61 -3.44; Ru 0.00 -2.92 -2.16; Ru 1.35 2.86 -3.01; Ru -1.35 2.86 -3.01; Ru 2.69 0.62 -3.42; Ru -2.69 0.62 -3.42"}, "saddle of the descent by exchange": {"energy_over_the_terrace_site_eV": 0.801, "nearest_neighbours_A": "1 Ru at 2.35, 1 Ru at 2.40, 1 Ru at 2.49", "distance_beyond_the_edge's_row_A": -0.79, "height_over_the_edge's_row_A": 1.38, "most_displaced_atom_of_the_slab": "Ru, by 1.10 Å, with its neighbours 1 Ir at 2.35, 1 Ru at 2.38, 1 Ru at 2.56, 1 Ru at 2.58 Å", "adatom's_Bader_charge_e": -0.35, "adatom's_Hirshfeld_moment_muB": 0.0, "change_in_the_work_function_eV": -0.02, "adatom's_rough_share_of_the_motion_along_the_path": 0.31, "atoms_around_the_adatom_A": "Ir 0.00 0.00 0.00; Ru 0.47 2.11 -0.93; Ru -1.30 -1.17 -1.64; Ru 1.55 -1.12 -1.60; Ru -2.51 1.05 -1.12; Ru 2.84 1.14 -1.17; Ru 0.16 0.14 -3.45; Ru -1.17 2.44 -2.90; Ru 0.15 -3.40 -2.16; Ru 1.54 2.46 -3.02"}, "site at the step's foot": {"energy_over_the_terrace_site_eV": -0.871, "nearest_neighbours_A": "1 Ru at 2.49, 4 Ru at 2.59", "distance_beyond_the_edge's_row_A": 2.3, "height_over_the_edge's_row_A": -0.03, "most_displaced_atom_of_the_slab": "Ru, by 0.10 Å", "adatom's_Bader_charge_e": -0.37, "adatom's_Hirshfeld_moment_muB": 0.0, "change_in_the_work_function_eV": 0.02, "atoms_around_the_adatom_A": "Ir 0.00 0.00 0.00; Ru 0.00 -0.94 -2.31; Ru 1.37 1.34 -1.74; Ru -1.37 1.34 -1.74; Ru 1.36 -2.15 -0.47; Ru -1.36 -2.15 -0.47; Ru 2.71 -0.90 -2.24; Ru -2.71 -0.90 -2.24; Ru 0.00 3.66 -1.28; Ru 0.00 1.08 -3.98"}, "saddle along the step's foot": {"energy_over_the_terrace_site_eV": -0.033, "nearest_neighbours_A": "1 Ru at 2.39, 1 Ru at 2.40, 2 Ru at 2.72", "distance_beyond_the_edge's_row_A": 2.25, "height_over_the_edge's_row_A": 0.03, "most_displaced_atom_of_the_slab": "Ru, by 0.16 Å", "adatom's_Bader_charge_e": -0.31, "adatom's_Hirshfeld_moment_muB": 0.0, "change_in_the_work_function_eV": -0.01, "adatom's_rough_share_of_the_motion_along_the_path": 0.94, "atoms_around_the_adatom_A": "Ir 0.00 0.00 0.00; Ru 0.00 -2.34 -0.48; Ru 0.00 1.47 -1.89; Ru 1.34 -0.85 -2.21; Ru -1.34 -0.85 -2.21; Ru -2.69 -2.21 -0.48; Ru 2.69 -2.21 -0.48; Ru 2.68 1.41 -1.83; Ru -2.68 1.41 -1.83; Ru 1.34 3.72 -1.35; Ru -1.34 3.72 -1.35"}}, "clean_surface": {"work_function_eV": {"PBEsol": 4.85, "r²SCAN+rVV10": 4.81, "RPBE": 4.54}, "largest_Hirshfeld_moment_of_an_atom_muB": {"PBEsol": 0.0, "r²SCAN+rVV10": 0.88, "RPBE": 0.0}}, "free_atom": {"moment_muB": {"PBEsol": 3.0, "r²SCAN+rVV10": 3.0, "RPBE": 3.0}}, "notes_on_the_results": {"doubts": ["For the terrace site, saddle on the terrace, saddle of the descent by a hop and saddle of the descent by exchange, the program warned in r²SCAN+rVV10 that it couldn't confirm the electronic state as the lowest.", "The clean slab is magnetic in r²SCAN+rVV10 (up to 0.88 μB on an atom), but not in PBEsol and RPBE. That magnetism may be an error of the functional, which its values then carry."]}, "run_times": ["r²SCAN+rVV10 relaxation of a bulk metal in the DFT code (2 atoms): 12 s on 8 vCPUs (AMD EPYC).", "r²SCAN+rVV10 relaxation of a clean slab (108 atoms): 201 s on one H100.", "PBEsol relaxation of a bulk metal in the DFT code (2 atoms): 8 s on 8 vCPUs (AMD EPYC).", "PBEsol relaxation of a clean slab, 2 runs (108 atoms): 13 to 35 s each on one H100.", "search for sites and paths on the learned potential PET-MAD-S v1.6.0 (109 atoms): 325 s on 8 vCPUs (Intel Xeon).", "PBEsol single points that steer the search in the DFT code, 7 runs (109 atoms): 14 to 23 s each on one H100.", "search for sites and paths on the learned potential PET-OMAD-S v1.0.0, corrected to the DFT points so far, 7 runs (109 atoms): 207 to 418 s each on 8 vCPUs (AMD EPYC, Intel Xeon).", "PBEsol points that settle a minimum, and its search for lower states, in the DFT code, 3 runs (109 atoms): 33 to 49 s each on one H100.", "PBEsol points that settle a saddle, and its search for lower states, in the DFT code, 5 runs (109 atoms): 41 to 68 s each on one H100.", "PBEsol single point of a clean slab, with the search for lower states, in the DFT code (108 atoms): 27 s on one H100.", "PBEsol states of a free atom in the DFT code (1 atoms): 30 s on 8 vCPUs (AMD EPYC).", "PBEsol single points for the adatom's vibrations in the DFT code, 6 runs (109 atoms): 24 to 28 s each on one H100.", "r²SCAN+rVV10 single point of a clean slab, with the search for lower states, in the DFT code (108 atoms): 211 s on one H100.", "r²SCAN+rVV10 states of a free atom in the DFT code (1 atoms): 242 s on 8 vCPUs (AMD EPYC).", "r²SCAN+rVV10 points that settle a minimum, and its search for lower states, in the DFT code, 3 runs (109 atoms): 163 to 462 s each on one H100.", "r²SCAN+rVV10 points that settle a saddle, and its search for lower states, in the DFT code, 5 runs (109 atoms): 192 to 524 s each on one H100.", "RPBE relaxation of a bulk metal in the DFT code (2 atoms): 8 s on 8 vCPUs (AMD EPYC).", "RPBE relaxation of a clean slab, 2 runs (108 atoms): 15 to 30 s each on one H100.", "RPBE single point of a clean slab, with the search for lower states, in the DFT code (108 atoms): 28 s on one H100.", "RPBE states of a free atom in the DFT code (1 atoms): 49 s on 8 vCPUs (AMD EPYC).", "RPBE points that settle a minimum, and its search for lower states, in the DFT code, 3 runs (109 atoms): 37 to 42 s each on one H100.", "RPBE points that settle a saddle, and its search for lower states, in the DFT code, 5 runs (109 atoms): 39 to 88 s each on one H100.", "RPBE single points that steer the search in the DFT code, 2 runs (109 atoms): 13 to 19 s each on one H100."]}